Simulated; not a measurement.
{"formula": "Ca4PrO(BO3)3", "space_group": "Cm", "property": "surface energy and band edges", "of": {"face": "(0 0 1)", "terminations": ["O, with 2 Ca at 0.21 Å beneath it as cut", "O, with 2 Ca at 0.30 Å beneath it as cut"]}, "method": {"name": "r²SCAN on a slab", "program": "our DFT code"}, "notes": ["The cut breaks 15.4 Ca–O (2.34 to 2.95 Å) and 3.1 Pr–O (2.32 to 2.52 Å) bonds per nm², for the two new faces together.", "The slab's two sides differ, so its energy and stress are their means, and any pair of numbers is in the order of the terminations.", "The slab is bare and stoichiometric. A learned potential (PET-OMat) chose its cut.", "The remaining notes are on the crystal's structure and ground state.", "Pr is calculated as trivalent, with its 4f electrons held in the core, so their moment and levels are left out. Its PAW file is pslibrary's, regenerated with an added f projector that was set by agreement with VASP.", "Pr's filled 4f level can really lie above the anions' bands, and narrow the gap greatly.", "The gap in r²SCAN is usually too narrow, unless a real 4f level lies inside it."], "caution": "Some of these results are doubtful; see the notes after them.", "values": {"mean_surface_energy_J_per_m2": null, "ionisation_energy_eV": null, "electron_affinity_eV": null}, "structure": {"cell": {"a": 8.139, "b": 16.001, "c": 3.617, "beta": 101.4}, "sites": [["Ca", "4b", 0, 0.1139, 0], ["Ca", "4b", 0.1275, 0.3184, 0.336], ["Pr", "2a", 0.3548, 0, 0.6662], ["B", "2a", 0.7399, 0, 0.3753], ["B", "4b", 0.3122, 0.1953, 0.7572], ["O", "2a", 0.1744, 0, 0.0841], ["O", "2a", 0.5671, 0, 0.277], ["O", "4b", 0.1587, 0.8308, 0.5583], ["O", "4b", 0.325, 0.4251, 0.4242], ["O", "4b", 0.3237, 0.27, 0.9473], ["O", "4b", 0.4537, 0.1467, 0.7606]], "relaxed_in": "r²SCAN", "starting_structure": "a measured one from the Crystallography Open Database", "slab": {"atoms": 90, "thickness_A": 17.7, "surface_cell": {"a": 8.14, "b": 8.98, "gamma": 63.0}}}, "ground_state": {"method": "r²SCAN", "program": "our DFT code", "energy_above_hull_meV_per_atom": 0, "magnetic_order_without_4f_moments": "none"}, "notes_on_the_results": {"notes": ["As cut, the slab has an electric field inside, from a polar cut or from charge that passes between its sides, and it wasn't relaxed. Another termination of this face needn't have one. Such a field tilts a slab's levels, and makes its energy depend on its thickness. So its figures are unreliable, and none is given as a value."], "on_the_method": {"known_error": "None applies, since it gives no value."}}, "run_times": {"this_property": ["The learned potential PET-OMat, first guess at the structure, which DFT may not use (18 atoms): 10 s on 4 vCPUs (AMD EPYC).", "The learned potential PET-OMat, screening and relaxations of candidate slabs, 6 runs (at most 128 atoms): from 1.9 min (1 face) to 12 min (13 faces) on 16 vCPUs (AMD EPYC), summing to 32 min.", "Our DFT code, r²SCAN single point, 20 runs: from 31 s (18 atoms, 931 k-points) to 8.0 min (108 atoms, 42 k-points, cell with vacuum) on 16 vCPUs (AMD EPYC), summing to 47 min.", "Our DFT code, r²SCAN single point, 6 runs (18 atoms): from 20 s (63 k-points) to 56 s (72 k-points) on 4 vCPUs (Intel Xeon), summing to 4.1 min.", "Our DFT code, r²SCAN single point with band energies, 2 runs (18 atoms, bands at 1 k-point): 13 s (24 k-points) and 18 s (45 k-points) on 4 vCPUs (Intel Xeon).", "Our DFT code, HSE06 single point with band energies (18 atoms, 24 k-points, bands at 1 k-point): 54 s on 16 vCPUs (AMD EPYC).", "Together these used 22 vCPU-hours.", "These runs were for 8 cuts of its faces together."]}}